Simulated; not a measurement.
{"formula": "NbSeF9", "space_group": "R3", "property": "orbital make-up of the electronic states", "method": {"name": "r²SCAN+rVV10, with Löwdin's projections of the states", "program": "our DFT code", "known_error": "In our tests on 61 crystals, our DFT code and VASP agreed within 0.05 eV on a centre and 1 point on a share nine times in ten, but another choice of orbitals often changes a share by 10 to 60% of itself, and typically moves a centre by 0.1 eV, or by 0.3 for an early metal's d and 0.7 for a metal's p."}, "notes": ["Our DFT code projects the states on free atoms' orbitals, made orthogonal by Löwdin's method, and our own script averages over energy, so counts and shares are approximate.", "A shell's centre is the mean energy of the middle 80% of its filled states, over all its element's atoms, and its marks are the means around their 10% and 90% points. Its count includes its share of the bonds, so a formally empty shell has one too.", "What a shell has below the lowest energy that is counted, as in the 2s bands of N, O and F, is left out, so its count can be short.", "Energies are from the valence-band top, and states are counted down to −12 eV. A shell may have gaps between its marks, so its centre is a mean and needn't be a level. Weight in a distant band can pull a mark far out, and the centre too.", "The shares of the highest filled and the lowest empty state are means over any states that are degenerate with them. Those within 0.3 eV can differ, since a flatter band nearby can outweigh that state.", "The rest of the states lies in shells that aren't named, such as most elements' outer s, or in no orbital, as between the atoms. Most metals' empty p shells aren't projected on, so their neighbours' counts and shares take in part of that weight.", "These states are calculated without spin–orbit coupling, which would split Se 4p.", "The remaining notes are on the crystal's structure and ground state.", "In a crystal of molecules, the gap in r²SCAN+rVV10 was typically 35 to 45% narrower than by G₀W₀ in our tests."], "structure": {"cell": {"a": 12.515, "c": 14.31}, "sites": [["Nb", "3a", 0, 0, 0], ["Nb", "9b", 0.0275, 0.6297, 0.0375], ["Se", "3a", 0, 0, 0.5333], ["Se", "9b", 0.0858, 0.388, 0.8589], ["F", "9b", 0.0189, 0.8846, 0.9319], ["F", "9b", 0.0212, 0.7446, 0.1168], ["F", "9b", 0.0262, 0.8564, 0.4462], ["F", "9b", 0.0466, 0.7592, 0.6234], ["F", "9b", 0.0487, 0.48, 0.4561], ["F", "9b", 0.0567, 0.3743, 0.5987], ["F", "9b", 0.0548, 0.5192, 0.9563], ["F", "9b", 0.0792, 0.3624, 0.1258], ["F", "9b", 0.1215, 0.0181, 0.5986], ["F", "9b", 0.1299, 0.0139, 0.0842], ["F", "9b", 0.1568, 0.763, 0.9641], ["F", "9b", 0.1747, 0.7596, 0.4389]], "relaxed_in": "r²SCAN+rVV10", "starting_structure": "a calculated one from the Materials Project"}, "values": {"filled_shells": {"Nb 4d": {"electrons_per_atom": 2.2, "centre_eV": -3.01, "lower_mark_eV": -3.9, "upper_mark_eV": -2.2}, "Se 4p": {"electrons_per_atom": 1.7, "centre_eV": -5.07, "lower_mark_eV": -5.7, "upper_mark_eV": -1.2}, "F 2p": {"electrons_per_atom": 5.5, "centre_eV": -1.93, "lower_mark_eV": -4.5, "upper_mark_eV": -0.5}}, "shares_within_0.3_eV_of_the_valence_band_top_percent": {"F 2p": 78, "Se 4p": 6, "Nb 4d": 1, "the rest": 16}, "shares_within_0.3_eV_of_the_conduction_band_bottom_percent": {"Nb 4d": 68, "F 2p": 24, "Se 4p": 3, "the rest": 6}, "shares_of_the_highest_filled_state_percent": {"F 2p": 77, "Se 4p": 6, "the rest": 16}, "shares_of_the_lowest_empty_state_percent": {"Nb 4d": 64, "F 2p": 23, "Se 4p": 7, "the rest": 7}}, "ground_state": {"method": "r²SCAN+rVV10", "program": "our DFT code", "energy_above_hull_meV_per_atom": 0, "magnetic_order": "none"}, "run_times": {"this_property": ["Our DFT code, r²SCAN+rVV10 single point with density of states (44 atoms, 3×3×3 k-mesh, 7×7×7 k-mesh for the density of states): 3.8 min on 16 vCPUs (Intel Xeon)."]}}